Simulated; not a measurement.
{"formula": "SiSe2", "space_group": "I-42d", "property": "point defect", "of": {"defect": "B on Si's site"}, "method": {"name": "DD-RSH-CAM supercell at one k-point, with the atoms held where r²SCAN+rVV10 left them after a search in PBEsol, and corrected for its size", "program": "VASP 6.6.1, with our DFT code for the band gap and the permittivities, and pydefect 0.10.1 for the correction", "known_error": "Four deep acceptors' levels were 0.4 to 1.2 eV deeper than measured."}, "notes": ["Charges from +1 to −1 were calculated, in a supercell of 48 atoms whose images lie 11.6 Å apart. There, at one mean-value k-point, away from Γ, VASP relaxed nine defect structures with PBEsol, and then, with r²SCAN+rVV10, the best at each charge that the defect held. A relaxation stops, often at its first step in the second functional, once it is predicted to gain under 4 meV more in the first or 8 meV in the second, and that gain is counted. One that runs out of steps may have up to 50 meV left. The size correction (after Kumagai and Oba) uses a static permittivity of 7.8 to 8.6 by axis.", "Only the nearest neighbours are listed, so longer bonds may be left out.", "The remaining notes are on the crystal's structure and ground state.", "The gap in r²SCAN+rVV10 is typically 20 to 30% too narrow, by our tests."], "caution": "Some of these results are doubtful; see the notes after them.", "values": {"host_band_gap_eV": 3.69, "stable_charges": [0, -1], "further_charges_may_be_stable": true, "transition_levels": [{"charges": "0/-1", "above_valence_band_eV": 0.86, "below_conduction_band_eV": 2.84}]}, "structure": {"cell": {"a": 5.784, "c": 9.17}, "sites": [["Si", "4a", 0, 0, 0], ["Se", "8d", 0.2334, 0.25, 0.125]], "relaxed_in": "r²SCAN+rVV10", "starting_structure": "a calculated one from the Alexandria database"}, "ground_state": {"method": "r²SCAN+rVV10", "program": "our DFT code", "energy_above_hull_meV_per_atom": 0, "magnetic_order": "none"}, "notes_on_the_results": {"notes": ["VASP then ran DD-RSH-CAM on three of the defect's structures and on the perfect cell, with the atoms held. Those are the states that were stable in r²SCAN or might become so, and the hybrid hasn't tested any other charge. The valence-band top is the perfect cell's highest level, moved by r²SCAN's step from its k-point to the true top, and the gap of 3.7 eV is DD-RSH-CAM's by our DFT code. DD-RSH-CAM's share of exact exchange falls from 100% at short range to 17% at long range, which is the inverse of the crystal's electronic permittivity, and is half way between at 0.4 Å.", "As the Fermi level rises through the gap, the defect's charge goes from 0 to −1. (0/−1) lies 0.86 eV above the valence-band top and 2.84 eV below the conduction-band bottom. No positive state was found to be stable in the gap (but no starting structure put a second hole into the first one's distortion).", "Counting from the valence-band top, the study from r²SCAN+rVV10's energies, in HSE06's gap of 3.3 eV, has (0/−1) at 0.86 eV. That puts (0/−1) 2.42 eV below HSE06's conduction-band bottom. That study's energy at a charge of 0 isn't plain r²SCAN's, whose self-interaction tends to spread a carrier. The trapped hole's energy is taken from its orbital, as calculated in the same structure without that carrier.", "At a charge of −1, it has 4 Se at 2.06 Å, where Si had 4 Se at 2.29 Å. At a charge of 0, with one unpaired electron and 82% of the atoms' spin on two Se, it has 4 Se at 2.04 to 2.09 Å, where Si had 4 Se at 2.29 Å.", "With self-interaction taken out, the study in r²SCAN traps a hole 0.86 eV from the valence-band top, at a charge of 0. Methods can differ by half an eV or more on such a carrier, even on one structure.", "Another form of this crystal is 4 meV per atom lower, so this one may be unstable to a distortion that this supercell can't hold."]}, "run_times": {"this_property": ["Our DFT code, r²SCAN DFPT permittivity and Born charges with their ground state (6 atoms, 5×5×5 k-mesh, further k-points of its own for the field's response): 22 s on 4 vCPUs (Intel Xeon).", "Our DFT code, RPA@r²SCAN dielectric matrix at one q-point with its ground state (6 atoms, 4 k-points, 640 empty bands, 150 eV screening cutoff): 15 s on 16 vCPUs (Intel Xeon).", "Our DFT code, DD-RSH-CAM single point (6 atoms, 75 k-points): 30 s on 16 vCPUs (Intel Xeon).", "Our DFT code, DD-RSH-CAM's screened stand-in single point with band energies (6 atoms, 75 k-points, bands at 4 k-points): 40 s on 16 vCPUs (Intel Xeon).", "Our DFT code, r²SCAN single point, 2 runs (6 atoms): 6 s (75 k-points) and 8 s (245 k-points) on 4 vCPUs (AMD EPYC).", "Our DFT code, r²SCAN single point with band energies, 3 runs (6 atoms, 75 k-points): from 7 s (bands at 17 k-points) to 12 s (bands at 60 k-points) on 4 vCPUs (AMD EPYC), summing to 27 s.", "Our DFT code, HSE06 single point with band energies (6 atoms, 75 k-points, bands at 4 k-points): 46 s on 16 vCPUs (Intel Xeon).", "Our DFT code, r²SCAN single point with band energies (6 atoms, 5×5×5 k-mesh, bands at 4 k-points): 12 s on 4 vCPUs (Intel Xeon).", "Our DFT code, r²SCAN DFPT Γ-point phonons, permittivity and Born charges with their ground state (6 atoms, 5×5×5 k-mesh, further k-points of its own for the field's response): 9 s on 16 vCPUs (AMD EPYC).", "pydefect, finite-size charge corrections, 15 runs: 2 to 3 s each on 4 vCPUs, summing to 36 s.", "Its runs, timed or not, include those on the perfect crystal, and the semilocal search for the defect's structures."]}}